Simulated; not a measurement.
{"formula": "Sr2PdIrO6", "space_group": "C2/m", "property": "dielectric response", "method": {"name": "r²SCAN finite displacements for the vibrations and the Born charges, by forces and Berry phases, and HSE06 perturbation theory for the electronic permittivity, at 0 K, in its magnetic order", "program": "dft", "known_error": "In our tests of this method on magnetic insulators in which HSE06 gave a value, most of them with a U, the electronic permittivity was typically 5% from the measured one (12 crystals, whose mean errors reached 10%), and the static one typically 7% (15, many measured at room temperature, whose mean errors reached 21%), but no tested crystal had a moment on a 4d or 5d metal."}, "notes": ["Perturbation theory here doesn't take r²SCAN with spin, so the electronic permittivity is HSE06's, on the same structure.", "The indices and the reflectance, at normal incidence, hold well below the gap and above the vibrations, and the polarisability is by Clausius and Mossotti's relation. A single permittivity is a mean over directions, and the single index and the reflectance follow from the mean electronic permittivity. The principal indices are listed lowest first, and the birefringence is their spread.", "Tensors have x along a and y in the plane of a and b, and a Born tensor is that of the atom at its site's listed position, with a row for each direction of the field. An element's sites are numbered in the structure's order.", "The listed frequencies are harmonic, at Γ and transverse, with each degenerate set given once. Stability away from Γ wasn't calculated.", "The values leave out spin–orbit coupling.", "The remaining notes are on the crystal's structure and ground state.", "With spin–orbit coupling a gap in r²SCAN is usually too narrow, so it needn't be nearer the real one than the gap without.", "The magnetic orders were compared without spin–orbit coupling, which is strong on Ir, and can change which is lowest.", "r²SCAN can choose the wrong magnetic order, or give one to a crystal that really has none."], "caution": "Some of these results are doubtful; see the notes after them.", "structure": {"cell": {"a": 10.557, "b": 5.388, "c": 5.042, "beta": 109.39}, "sites": [["Sr", "4i", 0.2284, 0, 0.7118], ["Pd", "2a", 0, 0, 0], ["Ir", "2d", 0, 0.5, 0.5], ["O", "4i", 0.326, 0, 0.2273], ["O", "8j", 0.0723, 0.2485, 0.3083]], "relaxed_in": "r²SCAN", "starting_structure": "a calculated one from the Alexandria database"}, "values": {"static_permittivity": 16.2, "electronic_permittivity": 6.71, "ionic_permittivity": 9.5, "refractive_index": 2.59, "principal_refractive_indices": [2.31, 2.691, 2.745], "birefringence": 0.435, "reflectance_below_the_gap": 0.196, "electronic_polarisability_Å3_per_formula_unit": 21.2, "static_permittivity_tensor": [[15.4, 0, -2.6], [0, 19.8, 0], [-2.6, 0, 13.5]], "electronic_permittivity_tensor": [[5.45, 0, -0.46], [0, 7.53, 0], [-0.46, 0, 7.13]], "born_charges_e": [{"site": "Sr", "mean": 2.68, "tensor": [[3.18, 0, 0.45], [0, 2.38, 0], [0.34, 0, 2.48]]}, {"site": "Pd", "mean": 1.36, "tensor": [[-0.3, 0, 0.29], [0, 1.98, 0], [0.23, 0, 2.42]]}, {"site": "Ir", "mean": 7.16, "tensor": [[7.07, 0, -0.57], [0, 8.58, 0], [-4.15, 0, 5.82]]}, {"site": "O1", "mean": -2.32, "tensor": [[-2.58, 0, -0.99], [0, -1.72, 0], [-0.98, 0, -2.66]]}, {"site": "O2", "mean": -2.31, "tensor": [[-2.0, 0.67, 0.34], [1.4, -2.97, -1.02], [1.3, -1.32, -1.97]]}], "infrared_active_frequencies_cm-1": [112, 139, 158, 173, 200, 228, 270, 299, 329, 366, 429, 461, 596, 626, 642], "permittivity_that_each_adds": [1.11, 0.3, 0.77, 1.08, 0.46, 0.2, 1.02, 1.06, 0.55, 0.65, 0.18, 0.41, 0.76, 0.68, 0.27], "other_optical_frequencies_cm-1": [129, 141, 167, 175, 217, 243, 360, 391, 431, 640, 642, 727], "highest_polar_longitudinal_frequency_cm-1": 725}, "ground_state": {"method": "r²SCAN", "program": "dft", "energy_above_hull_meV_per_atom": 29, "magnetic_order": "antiferromagnetic"}, "notes_on_the_results": {"notes": ["Of the 9.50 that the ions add to the mean permittivity, 1.11 comes from the vibration at 112 cm⁻¹ (kinetic energy 67% Sr, 17% Ir and 10% Pd), 1.08 from that at 173 cm⁻¹ (40% Sr, 34% Ir, 17% O and 10% Pd) and 1.06 from that at 299 cm⁻¹ (78% O and 17% Ir). The polar vibrations' mean frequency, weighted by what each adds and taken over inverse squares, is 204 cm⁻¹.", "The lowest optical vibration's kinetic energy is 67% Sr, 17% Ir and 10% Pd, and the highest one's 100% O.", "Where the gap without exact exchange is narrow or closed, as it is here, HSE06's electronic permittivity can be far off.", "Whether it has a gap depends on its magnetic state, since it is a metal in at least one other that was tried.", "The structure's symmetry forbids piezoelectricity.", "For comparison, the crystal was relaxed again and calculated wholly in PBEsol, with a U of 2.5 eV on Ir. Its volume there is 1.7% smaller. Its gap on the k-mesh is then 0.31 eV. That gives a mean electronic permittivity of 16.45 and a static one of 26.4, with the lowest vibration at 107 cm⁻¹. That relaxation, and any run in PBEsol with phonons or Berry phases, count in this record's times, but not in its values.", "The remaining notes are on the crystal's structure and ground state.", "Without a U, the gap in r²SCAN of a compound with moments on an open d shell can be several times too narrow."]}, "run_times": {"this_property": ["r²SCAN finite-difference Γ-point phonons with their ground state (20 atoms, 192 k-points, spin-polarised): 18 min on 16 vCPUs (AMD EPYC).", "r²SCAN single point with Berry-phase polarisation, 19 runs (20 atoms, 7×7×7 k-mesh, spin-polarised): 43 s to 2.8 min each on 16 vCPUs, summing to 28 min.", "HSE06 single point (20 atoms, 30 k-points, spin-polarised): 56 s on 16 vCPUs (AMD EPYC).", "HSE06 DFPT permittivity and Born charges with their ground state (20 atoms, 30 k-points, further k-points of its own for the field's response, spin-polarised): 17 min on 32 vCPUs (Intel Xeon).", "PBEsol+U single point, 12 runs (20 atoms, spin-polarised): from 8 s (24 k-points, light settings) to 23 s (45 k-points) on 4 vCPUs (AMD EPYC), summing to 3.0 min.", "PBEsol+U single point, 2 runs (20 atoms, 192 k-points, spin-polarised): 16 to 19 s each on 16 vCPUs.", "PBEsol+U search for the lowest filling of the orbitals, 2 runs (20 atoms, 12 k-points, spin-polarised, light settings): 9 s each on 4 vCPUs (AMD EPYC).", "PBEsol+U relaxation (20 atoms, 72 k-points, spin-polarised, 7 steps): 24 s on 16 vCPUs (AMD EPYC).", "PBEsol+U single point with band energies, 3 runs (20 atoms, 192 k-points, spin-polarised): from 19 s (bands at 36 k-points) to 30 s (bands at 155 k-points) on 16 vCPUs (AMD EPYC), summing to 71 s.", "PBEsol+U DFPT Γ-point phonons, permittivity and Born charges with their ground state (20 atoms, 192 k-points, 405-point k-mesh for the density and further k-points of its own for the field's response, spin-polarised): 11 min on 32 vCPUs (Intel Xeon).", "Together these used 28 vCPU-hours."]}}